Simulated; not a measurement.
{"formula": "Zr2Ni", "space_group": "I4/mcm", "property": "the elastic constants, and the bulk, shear and Young's moduli", "method": {"name": "small strains, starting from the crystal as relaxed in vdW-DF-cx", "program": "VASP 6.6.1", "run_in": "vdW-DF-cx", "as_run": ["VASP strained the relaxed crystal, in vdW-DF-cx."], "in_general": "The cell is strained slightly along each independent direction, its atoms are relaxed, and the elastic constants are read from the stresses, in the ground state's own method and magnetic order. The moduli are Hill's means for a dense polycrystal at 0 K. They say how a perfect crystal gives at first, and nothing of when it yields or breaks. Our DFT code, VASP or ABINIT gives the forces and stresses, and our own scripts fit the constants to them. Outside our DFT code they also relax the atoms, and they correct VASP's stress for its cutoff."}, "notes": ["VASP strained the relaxed crystal, in vdW-DF-cx."], "structure": {"cell": {"a": 6.433, "c": 5.155}, "sites": [["Zr", "8h", 0.1629, 0.6629, 0], ["Ni", "4a", 0, 0, 0.25]], "relaxed_in": "vdW-DF-cx", "starting_structure": "a measured one from the Crystallography Open Database"}, "values": {"bulk_modulus_in_GPa": 129, "shear_modulus_in_GPa": 24, "Young's_modulus_in_GPa": 67}, "notes_on_the_results": {"notes": ["Elastic constants in GPa (atoms relaxed under strains of about 2%, x along a and y in the plane of a and b): C₁₁ = 176, C₁₂ = 132, C₁₃ = 94.8, C₃₃ = 173, C₄₄ = 27.8, C₆₆ = 9.8.", "A polycrystal, by Hill's mean: bulk modulus 129 GPa, shear modulus 23.7 GPa, Young's modulus 67.1 GPa, Poisson's ratio 0.41."]}, "run_times": {"this_calculation": ["The learned potential PET-OMat, finite-difference Hessian to precondition DFT's relaxation, 4 runs (6 atoms): 8 to 10 s each on 4 vCPUs (AMD EPYC), summing to 37 s.", "VASP, vdW-DF-cx relaxation in a fixed cell for the elastic constants, 4 runs (6 atoms, 13×13×13 k-mesh, 3 steps): 12 to 26 min each on 16 vCPUs, summing to 71 min.", "Together these used 19 vCPU-hours."]}}